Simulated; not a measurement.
{"formula": "BaFe2S3", "space_group": "Pm", "property": "surface energy and band edges", "of": {"face": "(1 0 -2)", "terminations": ["S, with S at 0.82 Å and 2 Fe at 1.72 Å beneath it as cut", "S, with S at 1.09 Å beneath it as cut"]}, "method": {"name": "r²SCAN on a slab", "program": "dft"}, "notes": ["Those differ slightly, which adds to the error of any difference between the runs, and can by itself fail a check.", "The cut isn't flat, but goes round some atoms.", "The cut breaks 15.9 Ba–S (3.31 to 3.46 Å) bonds per nm², besides 2.6 Ba–S (4.10 to 4.14 Å) contacts, for the two new faces together.", "The slab's two sides differ, so its energy and stress are their means, and any pair of numbers is in the order of the terminations.", "The slab is bare and stoichiometric. A learned potential (PET-OMat) chose its cut and starting positions, from which r²SCAN relaxed it, with its middle held.", "The remaining notes are on the crystal's structure and ground state.", "The crystal's structure is within 0.1 Å of space group Amm2.", "r²SCAN can choose the wrong magnetic order, or give one to a crystal that really has none."], "caution": "Some of these results are doubtful; see the notes after them.", "values": {"mean_surface_energy_J_per_m2": null, "ionisation_energy_eV": null, "electron_affinity_eV": null}, "structure": {"cell": {"a": 7.314, "b": 5.238, "c": 7.32, "beta": 106}, "sites": [["Ba", "1a", 0, 0, 0], ["Ba", "1b", 0.3894, 0.5, 0.6129], ["Fe", "2c", 0.5454, 0.2394, 0.1621], ["Fe", "2c", 0.8427, 0.2397, 0.4551], ["S", "1a", 0.105, 0, 0.4717], ["S", "1a", 0.5231, 0, 0.8986], ["S", "1a", 0.5645, 0, 0.4422], ["S", "1b", 0.2905, 0.5, 0.1378], ["S", "1b", 0.8065, 0.5, 0.1934], ["S", "1b", 0.871, 0.5, 0.711]], "relaxed_in": "r²SCAN", "starting_structure": "a measured one from the Crystallography Open Database", "slab": {"atoms": 144, "thickness_A": 21.4, "surface_cell": {"a": 10.48, "b": 15.36, "gamma": 70.1}}}, "ground_state": {"method": "r²SCAN", "program": "dft", "energy_above_hull_meV_per_atom": 0, "magnetic_order": "antiferromagnetic"}, "notes_on_the_results": {"notes": ["The slab, or the cell that it's set against, may not have kept the crystal's state of spins and orbitals, since the slab has under a quarter of that cell's gap. So its figures are unreliable, and none is given as a value.", "The remaining notes are on the crystal's structure and ground state.", "The crystal's relaxation began in space group Cmcm with 12 atoms in the primitive cell, and didn't keep that symmetry.", "Without a U, the gap in r²SCAN of a compound with moments on an open d shell can be several times too narrow."], "on_the_method": {"known_error": "None applies, since it gives no value."}}, "run_times": {"this_property": ["The learned potential PET-OMat, first guess at the structure, which DFT may not use (24 atoms): 13 s on 4 vCPUs (AMD EPYC).", "The learned potential PET-OMat, screening and relaxations of candidate slabs, 6 runs (at most 96 atoms): from 78 s (1 face) to 5.1 min (12 faces) on 16 vCPUs (AMD EPYC), summing to 15 min.", "r²SCAN single point, 25 runs (spin-polarised): from 18 s (24 atoms, 24 k-points) to 6.4 min (144 atoms, 6 k-points, cell with vacuum) on 16 vCPUs (AMD EPYC), summing to 56 min.", "r²SCAN single point, 2 runs (144 atoms, spin-polarised, cell with vacuum): 19 min (24 k-points) and 22 min (36 k-points) on 32 vCPUs (Intel Xeon).", "r²SCAN single point (144 atoms, 4 k-points, spin-polarised, cell with vacuum): 24 min on 32 vCPUs (AMD EPYC).", "r²SCAN relaxation in a fixed cell, 5 runs (spin-polarised, cell with vacuum): from 98 s (72 atoms, 4 k-points, 7 steps) to 13 min (144 atoms, 6 k-points, 6 steps) on 16 vCPUs (AMD EPYC), summing to 31 min.", "r²SCAN relaxation in a fixed cell (144 atoms, 9 k-points, spin-polarised, cell with vacuum, 6 steps): 6.8 min on 32 vCPUs (AMD EPYC).", "r²SCAN single point with band energies, 3 runs (spin-polarised, cell with vacuum): from 12 min (120 atoms, 9 k-points, bands at 10 k-points) to 18 min (144 atoms, 6 k-points, bands at 12 k-points) on 16 vCPUs (AMD EPYC), summing to 49 min.", "r²SCAN single point with band energies (24 atoms, 12 k-points, bands at 1 k-point, spin-polarised): 38 s on 4 vCPUs (AMD EPYC).", "HSE06 single point with band energies (24 atoms, 12 k-points, bands at 9 k-points, spin-polarised): 3.6 min on 16 vCPUs (AMD EPYC).", "HSE06 single point, out of memory, 3 runs (4 k-points, spin-polarised, cell with vacuum): from 15 s (72 atoms) to 26 s (96 atoms) on 16 vCPUs (AMD EPYC), summing to 64 s.", "Together these used 80 vCPU-hours.", "These runs were for 6 cuts of its faces together."]}}